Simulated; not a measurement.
{"formula": "Hf2MoAu", "space_group": "P4/mmm", "property": "Bader charges", "method": {"name": "r²SCAN, with Bader's analysis of the density", "program": "our DFT code", "known_error": "In our tests on over 100 crystals, our DFT code's and VASP's mean charges of an element differed by 0.01 e in the median, and by about 0.3 e at most, in perchlorates, where our DFT code's match a calculation with all the electrons."}, "notes": ["A Bader charge is not an oxidation state: in a salt it's usually smaller, and in an alloy it also counts how the atoms share the space.", "Our own script averages the atoms' charges, and gives any maximum of the density on a bond between two like atoms of a non-metal or metalloid to those atoms.", "Electrons between the atoms, as in an electride, count as an atom's unless the density has a maximum there.", "The values leave out spin–orbit coupling."], "values": {"mean_charges_e": {"Hf": 1.32, "Mo": -1.1, "Au": -1.53}, "mean_basin_volumes_Å3": {"Hf": 14.6, "Mo": 21.2, "Au": 24.4}}, "structure": {"cell": {"a": 3.383, "c": 6.543}, "sites": [["Hf", "2g", 0, 0, 0.2351], ["Mo", "1c", 0.5, 0.5, 0], ["Au", "1d", 0.5, 0.5, 0.5]], "relaxed_in": "r²SCAN", "starting_structure": "a calculated one from the Open Quantum Materials Database"}, "ground_state": {"method": "r²SCAN", "program": "our DFT code", "energy_above_hull_meV_per_atom": 0, "magnetic_order": "none"}, "run_times": {"this_property": ["Our DFT code, r²SCAN single point with Bader charges (4 atoms, 2,744 k-points): 20 s on 4 vCPUs (AMD EPYC)."]}}